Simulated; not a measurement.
{"formula": "Sr2IrN2", "space_group": "I4/mmm", "property": "optical response and colour of a metal", "method": {"name": "r²SCAN", "program": "dft", "known_error": "In our tests on 21 metals, its reflectance near 633 nm missed the measured one by 4 percentage points in the median, but by 19 to 28 in copper, TiN and AuAl₂, and in an earlier test by 38 in VN."}, "notes": ["The spectrum is that of independent particles, without local fields or spin–orbit coupling. The free electrons' damping isn't calculated, but taken as 0.1 eV. The transitions between bands are smeared by 0.1 eV, and their lifetimes, which would smooth peaks and dips, are left out.", "A reflectance is a flat surface's at normal incidence, and the colour is that of its mirror reflection in daylight. They and ε are means over polarisations. The film is free-standing and has that mean ε, and the sunlight is AM1.5G. The sphere is far smaller than the wavelength, and a value for a range is a mean over photon energy.", "These are the figures of the magnetic order that is given, and can change much with that order. The plasma energy and colour can be far off if the moments are false.", "The lowest plasmon is taken as the first energy at which ε₁ rises through zero with an ε₂ under 2, or under 5 if that zero is sharp."], "caution": "The crystal's structure or ground state is in some doubt; see the notes after the results.", "values": {"unscreened_plasma_energy_of_free_electrons_eV": 1.6, "polarisation_of_plasmon_and_onset": "none, as they are those of the mean ε", "lowest_plasmon_eV": null, "interband_onset_eV": null, "reflectance_percent": {"450 nm": 41, "550 nm": 27, "633 nm": 24, "650 nm": 24}, "permittivity_at_633_nm": {"ε1": 7.5, "ε2": 3.1}, "interband_ε2": {"0.5 eV": 24, "0.75 eV": 7.6, "1 eV": 3.8, "1.25 eV": 0.94, "1.5 eV": 3.2, "2 eV": 3.0, "3 eV": 10, "5 eV": 3.2}, "colour_CIELAB": {"L*": 59, "a*": 2, "b*": -17, "C*": 17}, "sunlight_absorbed_by_an_opaque_piece_percent": 70, "daylight_through_a_10_nm_film_percent": 61, "width_of_hyperbolic_range_eV": 0.46, "absorption_of_a_small_sphere_in_water_um2_per_um3": {"400 to 700 nm": 9.2, "700 to 1350 nm": 6.7}, "mean_interband_ε2_from_800_to_2500_nm": 5.6}, "structure": {"cell": {"a": 3.904, "c": 12.531}, "sites": [["Sr", "4e", 0, 0, 0.3556], ["Ir", "2a", 0, 0, 0], ["N", "4e", 0, 0, 0.1474]], "relaxed_in": "r²SCAN", "starting_structure": "a calculated one, made by putting other elements into a structure from the Materials Project or the Crystallography Open Database and relaxing it with the learned potential PET-OMat"}, "ground_state": {"method": "r²SCAN", "program": "dft", "energy_above_hull_meV_per_atom": 0, "magnetic_order": "antiferromagnetic"}, "notes_on_the_results": {"notes": ["The mean ε₁ first rises through zero at 0.24 eV, but with an ε₂ of 46 that is too damped to count as a plasmon. The mean ε has no plasmon up to 24 eV. By axis, the lowest plasmons are: none under 8 eV (a zero at 0.58 eV is too damped) across c and 1.23 eV (a zero at 0.13 eV is too damped) along c.", "Up to 8 eV, the mean ε₂ of the transitions between bands has local peaks of 12 at 2.8 eV and 3.9 at 6.8 eV. It is already over 1 at 0.3 eV, the lowest energy that is looked at, so no onset is given.", "At 633 nm, depending on the polarisation, it reflects 24% across c and 26% along c, a contrast of 2 points.", "Between 0.5 and 5 eV, a small sphere of it in water absorbs with its most prominent peak at 1.14 eV, where its cross-section for each volume is 42 μm² per μm³ and ε is −3.5 + 1.0i for the polarisation that absorbs most. By 5 eV that cross-section has risen further, to 93. The sphere's plasmon needs ε₁ near −3.5 and a small ε₂.", "From 0.75 eV to 1.21 eV the crystal is hyperbolic: ε₁ is negative for one polarisation and positive for another, and in both larger in size than ε₂. The loss matters least at 1.13 eV, where ε is 4.8 + 1.3i across c and −3.9 + 1.1i along c. Its lower end is set by the positive ε₁, and just beyond it ε is 3.1 + 3.2i across c. Its upper end is set by the negative ε₁, and just beyond it ε is −0.42 + 0.74i along c.", "The remaining notes are on the crystal's structure and ground state.", "DFT often gives a metal weak moments that the real one lacks, so this one's may not be real."]}, "run_times": {"this_property": ["r²SCAN single point with independent-particle optics (10 atoms, 486 k-points, 86 empty bands, k·p interpolation between the k-points, spin-polarised): 5.6 min on 16 vCPUs (AMD EPYC)."]}}